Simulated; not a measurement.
{"formula": "MnGa2AsO8", "space_group": "Cmmm", "property": "magnetic ordering temperature, exchange couplings and magnons", "method": {"name": "r²SCAN linear response, with a classical Monte Carlo", "program": "The DFT code and UppASD 6.0.2"}, "notes": ["The spins are turned slightly, with all the electrons free to relax, and the energy is mapped on E = −Σ J e·e over pairs of unit vectors, so a positive J favours parallel spins.", "The response leaves out the U with which the crystal was relaxed.", "The Curie–Weiss temperature is much rougher than an ordering temperature, and can have the wrong sign where couplings compete.", "A coupling's neighbours are the number of such pairs that an atom of its first site has, on average.", "An element's sites are numbered as they come in the structure.", "The remaining notes are on the crystal's structure and ground state.", "r²SCAN+U can choose the wrong magnetic order, or give one to a crystal that really has none."], "caution": "Some of these results are doubtful; see the notes after them.", "values": {"curie_temperature_K": 128, "mean_field_temperature_K": 166, "curie_weiss_temperature_K": 166, "model_keeps_the_order": true, "magnon_bandwidth_meV": 57, "spin_wave_stiffness_meV_Å2": 188, "exchange_stiffness_pJ_per_m": 1.5, "mean_spins_with_what_they_induce_μB": {"Mn": 2.26}, "chief_couplings": [{"pair": "Mn–Mn", "distance_Å": 4.47, "neighbours": 4, "J_meV": 5.88}, {"pair": "Mn–Mn", "distance_Å": 5.8, "neighbours": 2, "J_meV": 2.82}, {"pair": "Mn–Mn", "distance_Å": 6.2, "neighbours": 2, "J_meV": 3.55}, {"pair": "Mn–Mn", "distance_Å": 6.44, "neighbours": 2, "J_meV": 0.84}, {"pair": "Mn–Mn", "distance_Å": 8.49, "neighbours": 4, "J_meV": 0.72}, {"pair": "Mn–Mn", "distance_Å": 8.94, "neighbours": 4, "J_meV": 0.48}]}, "structure": {"cell": {"a": 6.196, "b": 6.443, "c": 5.8}, "sites": [["Mn", "2a", 0, 0, 0], ["Ga", "4l", 0, 0.5, 0.2511], ["As", "2d", 0, 0, 0.5], ["O", "4g", 0.2987, 0, 0], ["O", "4h", 0.2936, 0, 0.5], ["O", "8n", 0, 0.1857, 0.2581]], "relaxed_in": "r²SCAN+U (U = 1.7 eV on Mn)", "starting_structure": "a calculated one from the Alexandria database"}, "ground_state": {"method": "r²SCAN+U", "program": "dft", "energy_above_hull_meV_per_atom": 93, "magnetic_order": "ferromagnetic"}, "notes_on_the_results": {"notes": ["An oxide or a halide without a gap is often a false metal, whose couplings can be far from the real crystal's.", "In this calculation it is a metal. The moment on O1 (0.10 μB) counts as induced, and not as a spin. Induced moments are by Hirshfeld's partitioning.", "All of one atom's couplings add up to: Mn +42.9 meV. The model fades them out between 12 and 24 Å, and each sum is of the faded ones, though the chief couplings are given whole.", "In the model this order is stable against every small turn, so no spiral, canting or other order lies lower.", "The magnons are from linear spin-wave theory without anisotropy. Their stiffness is the geometric mean of three principal values that run from 140 to 250 meV Å². The higher magnons would be broadened by the electrons' spin flips.", "The response is on a k-mesh of 864 points, with a smearing of 0.1 eV.", "A metal's distant couplings converge slowly. In our test on 142 metals of up to 16 atoms, by the force theorem, a k-mesh 1.5 times as fine, with the couplings faded out by 36 Å, changed the mean-field temperature by a median 1%. It changed those stiffnesses and magnon speeds that we would give as values by a median 3%, and one in ten by over 14%, and it reversed the order's stability against small turns in 9 of the metals.", "The remaining notes are on the crystal's structure and ground state.", "The ground state's Fermi level lies about 0.6 eV below a gap of about 1.5 eV, with 1 hole between them for every 12 atoms.", "The crystal comes out as a metal with its U, which suits insulators: a U favours moments, and an order of charges or orbitals that would open a gap can be missed."]}, "run_times": {"this_property": ["r²SCAN single point (12 atoms, 144 k-points, spin-polarised, light settings): 23 s on 4 vCPUs (AMD EPYC).", "r²SCAN single point with exchange couplings (12 atoms, 864 k-points, spin-polarised): 10 min on 4 vCPUs (Intel Xeon).", "UppASD, classical Heisenberg Monte Carlo temperature scan with the model's ground state and spin waves (1 spin and 254 couplings per cell, supercells of some thousands of spins): 2.8 min on 2 vCPUs (AMD EPYC).", "Together these used 49 vCPU-minutes."]}}